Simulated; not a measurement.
{"formula": "K2MgHf2Se6", "space_group": "C2/m", "property": "refractive index and optical absorption", "method": {"name": "r²SCAN+rVV10 by independent particles, moved to HSE06's gap, without excitons, local fields, phonons or spin–orbit coupling", "program": "dft", "known_error": "In our tests on 54 crystals with direct gaps over 1.2 eV, it missed the refractive index measured below the gap by 3% on average, while Abbe numbers were about a quarter too high, and absorption near the edge was often only half the measured."}, "notes": ["The onsets share the error of HSE06's gap. In our tests on 150 semiconductors to which it gave 1 to 4 eV, HSE06 missed the measured gap by 0.3 eV on average, and was up to about 1 eV too narrow in ionic ones.", "Coordinates of k are in the reciprocal axes of the conventional cell.", "The remaining notes are on the crystal's structure and ground state.", "The gap in r²SCAN+rVV10 is typically 20 to 30% too narrow, by our tests.", "With spin–orbit coupling a gap in r²SCAN+rVV10 is usually too narrow, so it needn't be nearer the real one than the gap without."], "caution": "Some of these results are doubtful; see the notes after them.", "values": {"refractive_index_at_long_wavelengths": 2.47, "electronic_permittivity": 6.12, "refractive_index_at_589_nm": 2.74, "refractive_index_at_589_nm_by_polarisation": {"perpendicular to the ab plane": 2.45, "along a": 2.86, "along b": 2.88}, "birefringence_at_long_wavelengths": 0.25, "birefringence_at_589_nm": 0.422, "abbe_number": null, "onset_of_direct_absorption_at_1_per_μm_eV": 2.76, "onset_above_band_gap_eV": 0.64, "onset_of_direct_absorption_at_10_per_μm_eV": 2.94, "direct_absorption_at_589_nm_per_μm": 0, "efficiency_of_an_ideal_solar_cell_0.5_μm_thick_by_direct_absorption_percent": 5.8}, "structure": {"cell": {"a": 6.705, "b": 11.631, "c": 8.008, "beta": 105.83}, "sites": [["K", "4g", 0, 0.1638, 0], ["Mg", "2c", 0, 0, 0.5], ["Hf", "4h", 0, 0.333, 0.5], ["Se", "4i", 0.2799, 0, 0.3034], ["Se", "8j", 0.2349, 0.1699, 0.696]], "relaxed_in": "r²SCAN+rVV10", "starting_structure": "a calculated one from the Alexandria database"}, "ground_state": {"method": "r²SCAN+rVV10", "program": "dft", "energy_above_hull_meV_per_atom": 0, "magnetic_order": "none"}, "notes_on_the_results": {"notes": ["Every transition is moved up by 0.47 eV, which makes the least direct gap 2.66 eV, as in HSE06. The band gap in HSE06 is 2.12 eV, and without phonons nothing is absorbed between the two.", "The transition across r²SCAN+rVV10's least direct gap, at the zone-boundary point k = (0.5, 0.5, −0.5), is forbidden or nearly so: its Kane energy 2|p|²/m is under 0.01 eV. The first transition at that point whose mean Kane energy is 1 eV or more lies 0.80 eV higher.", "Some polarisation reaches 1 per μm at 2.75 eV, and at 2.95 eV all of them do, a spread of 0.20 eV. The first polarisation lies along b and the last perpendicular to the ab plane, 90° apart.", "Up to 10 eV, the mean ε₂, smoothed by 0.1 eV, has peaks of 8.6 at 3.2 eV, 6.7 at 6.4 eV and 7.2 at 7.9 eV.", "The mean index rises by 0.3233 from 656 to 486 nm, for an Abbe number of 5.4, which doesn't count, since the crystal absorbs at or near those wavelengths.", "Sunlight (AM1.5G) offers 12.1 mA/cm² above the band gap of 2.12 eV, of which a film 500 nm thick on a mirror, with no reflection at its front, absorbs 3.5 by direct transitions. With only the radiative loss of a perfect absorber with that gap, a film's efficiency would be 5.8%. With so indirect a gap a real film also absorbs with a phonon's help, as silicon does, and could be far more efficient.", "Spin–orbit coupling, which is left out, narrows the least direct gap by 0.12 eV, and may move the onsets by as much."]}, "run_times": {"this_property": ["HSE06 single point with band energies (11 atoms, 30 k-points, bands at 4 k-points): 34 s on 16 vCPUs (Intel Xeon).", "r²SCAN+rVV10 single point with independent-particle optics (11 atoms, 80 k-points, 152 bands, k·p interpolation between the k-points): 2.2 min on 4 vCPUs (Intel Xeon).", "r²SCAN+rVV10 single point with independent-particle optics (11 atoms, 80 k-points, 1 k-point for the optics, 31 empty bands): 67 s on 4 vCPUs (Intel Xeon).", "Together these used 22 vCPU-minutes."]}}